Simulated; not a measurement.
{"formula": "SmNiSb2", "space_group": "P4/nmm", "property": "orbital make-up of the electronic states", "method": {"name": "r²SCAN, with Löwdin's projections of the states", "program": "our DFT code", "known_error": "In our tests on 61 crystals, our DFT code and VASP agreed within 0.05 eV on a centre and 1 point on a share nine times in ten, but another choice of orbitals often changes a share by 10 to 60% of itself, and typically moves a centre by 0.1 eV, or by 0.3 for an early metal's d and 0.7 for a metal's p."}, "notes": ["Our DFT code projects the states on free atoms' orbitals, made orthogonal by Löwdin's method, and our own script averages over energy, so counts and shares are approximate.", "A shell's centre is the mean energy of the middle 80% of its filled states, over all its element's atoms, and its marks are the means around their 10% and 90% points. Its count includes its share of the bonds, so a formally empty shell has one too.", "Energies are from the Fermi level, and states are counted down to −12 eV, or −17 for Sm 5d, Sb 5s and Sb 5p. A shell may have gaps between its marks, so its centre is a mean and needn't be a level. Weight in a distant band can pull a mark far out, and the centre too.", "Densities of states are of both spins, and are converged to about 5%, except beside narrow peaks and in dips. Those at the Fermi level are averaged over about 0.1 eV, so beside a steep edge they take in its tail.", "The rest of the states lies in shells that aren't named, such as most elements' outer s, or in no orbital, as between the atoms. Most metals' empty p shells aren't projected on, so their neighbours' counts and shares take in part of that weight.", "The d shell of Sm is wide enough to take in part of the neighbours' states, so its weight in the filled states and at the Fermi level can be too high.", "These states are calculated without spin–orbit coupling, which would split Sb 5p.", "The remaining notes are on the crystal's structure and ground state.", "Sm is calculated as trivalent, with its 4f electrons held in the core, so their moment and levels are left out. Its PAW file is pslibrary's, regenerated with an added f projector that was set by agreement with VASP.", "The ground state's values with spin–orbit coupling are our DFT code's without it, plus the changes that VASP finds in r²SCAN, since our DFT code can't add it with our PAW files that hold 4f electrons in the core."], "structure": {"origin_choice": 2, "cell": {"a": 4.363, "c": 9.65}, "sites": [["Sm", "2c", 0.25, 0.25, 0.2415], ["Ni", "2a", 0.75, 0.25, 0], ["Sb", "2b", 0.75, 0.25, 0.5], ["Sb", "2c", 0.25, 0.25, 0.8675]], "relaxed_in": "r²SCAN", "starting_structure": "a calculated one from the Materials Project"}, "values": {"filled_shells": {"Sm 5d": {"electrons_per_atom": 2.3, "centre_eV": -2.7, "lower_mark_eV": null, "upper_mark_eV": -0.4}, "Ni 3d": {"electrons_per_atom": 9.0, "centre_eV": -1.78, "lower_mark_eV": -3.3, "upper_mark_eV": -0.6}, "Sb 5s": {"electrons_per_atom": 1.6, "centre_eV": -9.71, "lower_mark_eV": -11.2, "upper_mark_eV": -5.2}, "Sb 5p": {"electrons_per_atom": 3.5, "centre_eV": -3.24, "lower_mark_eV": -5.8, "upper_mark_eV": -1.0}}, "states_at_the_fermi_level_per_eV_per_atom": 0.57, "mean_states_per_eV_per_atom_in_ranges_from_the_fermi_level": {"−1.5 to 0 eV": 0.86, "−0.3 to 0 eV": 0.66, "0 to 0.3 eV": 0.41, "0 to 1.5 eV": 0.3}, "shares_at_the_fermi_level_percent": {"Ni 3d": 36, "Sb 5p": 33, "Sm 5d": 25, "Sb 5s": 3, "the rest": 4}, "states_at_the_fermi_level_per_eV_per_atom_of_its_element": {"Sm 5d": 0.56, "Ni 3d": 0.82, "Sb 5s": 0.03, "Sb 5p": 0.37}}, "ground_state": {"method": "r²SCAN", "program": "our DFT code", "energy_above_hull_meV_per_atom": 48, "magnetic_order_without_4f_moments": "none"}, "notes_on_the_results": {"notes": ["Part of Sm 5d lies far down, among the s bands, which pull its lower mark down to −8.1 eV, so that isn't given as a value.", "Within 1.5 eV of the Fermi level the density of states, per eV and atom and averaged over about 0.1 eV, is highest (2.16) at the lower end of that range. Within 1.5 eV of the Fermi level it is lowest (0.21) at +1.30 eV."]}, "run_times": {"this_property": ["Our DFT code, r²SCAN single point with density of states (8 atoms, 256 k-points, 1,575-point k-mesh for the density of states): 16 s on 16 vCPUs (AMD EPYC)."]}}